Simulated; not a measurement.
{"formula": "TbNi4As2", "space_group": "P4_2/mnm", "property": "plasma frequency and Fermi velocity", "method": {"name": "r²SCAN", "program": "Our DFT code and BoltzTraP2 26.3.1", "known_error": "In our tests on 28 metals, its plasma frequencies missed the measured ones by 13% in the median and were mostly too high, most of all in the magnets Fe and FeSn, at 1.7 and 2.6 times the measured."}, "notes": ["BoltzTraP2 interpolated the bands from 690 irreducible k-points. The sums over the Fermi surface are at 300 K, without spin–orbit coupling. The plasma frequency is Drude's, unscreened. All electrons are taken to have one mean free path λ, which isn't calculated. Correlations that make electrons heavier are left out.", "The remaining notes are on the crystal's structure and ground state.", "Tb is calculated as trivalent, with its 4f electrons held in the core, so their moment and levels are left out. Its PAW file is pslibrary's, regenerated with an added f projector that was set by agreement with VASP."], "structure": {"cell": {"a": 7.218, "c": 3.733}, "sites": [["Tb", "2a", 0, 0, 0], ["Ni", "8i", 0.1534, 0.5875, 0], ["As", "4f", 0.2814, 0.2814, 0]], "relaxed_in": "r²SCAN", "starting_structure": "a calculated one from the Materials Project"}, "values": {"plasma_frequency_eV": 2.83, "rms_fermi_velocity_1e5_m_per_s": 2.49, "resistivity_times_mean_free_path_1e-16_ohm_m2": 17.3, "lowest_plasma_frequency_eV": 2.41, "highest_plasma_frequency_eV": 3.52, "resistivity_times_mean_free_path_along_best_axis_1e-16_ohm_m2": 12.1, "resistivity_times_mean_free_path_along_worst_axis_1e-16_ohm_m2": 22.1}, "ground_state": {"method": "r²SCAN", "program": "our DFT code", "energy_above_hull_meV_per_atom": 9, "magnetic_order_without_4f_moments": "none"}, "notes_on_the_results": {"notes": ["The plasma frequency is 2.41 eV in the ab plane and 3.52 along c, with a root mean square of 2.83. On their own k-mesh, these sums have 0.69 states per eV and atom at the Fermi level.", "The resistivity times λ is 22.1 × 10⁻¹⁶ Ω m² in the ab plane and 12.1 along c, with a harmonic mean of 17.3."]}, "run_times": {"this_property": ["Our DFT code, r²SCAN single point with band energies (14 atoms, 224 k-points, bands at 54 k-points): 26 s on 4 vCPUs (AMD EPYC).", "Our DFT code, r²SCAN single point with band energies, 6 runs (14 atoms, 224 k-points): from 14 s (bands at 120 k-points) to 34 s (bands at 690 k-points) on 16 vCPUs (AMD EPYC), summing to 2.3 min.", "BoltzTraP2, band interpolation and Boltzmann transport, 4 runs (14 atoms, 8 bands): from 4 s (54 irreducible k-points) to 6 s (690 irreducible k-points) on 4 vCPUs (AMD EPYC), summing to 19 s.", "Together these used 40 vCPU-minutes."]}}